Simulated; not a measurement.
{"title": "Selective deposition: binding and first reactions of CCTBA [dicobalt hexacarbonyl tert-butylacetylene] on bare Ru(0001)", "notation": "A star marks what is bound to the surface. CO is carbonyl.", "series": [{"series": "Selective deposition: CCTBA [dicobalt hexacarbonyl tert-butylacetylene] on each surface", "what_changes": "the surface"}, {"series": "Selective deposition: each precursor on bare Ru(0001)", "what_changes": "the precursor"}], "method": {"slab": "The slab was cut from the bulk crystal, with 4 atomic layers. The lowest 2 are held at the bulk's places. For this record DFT relaxed all but the 32 held atoms of the slab's 64 (Ru₆₄), in a periodic cell of 10.79 by 10.79 Å at 120° (1.01 nm²) that is 30 Å high.", "dft": "Plane-wave PAW DFT in our DFT code, with a cutoff of 540 eV (around which the plane waves fade out), a 3×3 mesh of k-points shifted from Γ by 0.5 and 0.5 of a step, Gaussian smearing of 0.2 eV and a dipole correction. Each gas is one molecule in a box, at the same cutoff. Structures were converged on r²SCAN+rVV10's own forces, to 0.03 eV/Å unless a doubt says otherwise, by our optimiser, in which a learned potential only chooses the next point. Each energy is then a single point with a search for lower electronic states, magnetic ones included. The values in optB88-vdW, rev-vdW-DF2 and RPBE are such single points on r²SCAN+rVV10's structures, and not those methods' own minima or saddles. RPBE has no dispersion term, so can put a state that dispersion binds, as it does a large adsorbed molecule, far too high.", "search_for_poses": "Poses of the whole molecule were proposed by the learned potential PET-MAD-S 1.6.0 and another learned potential, from 240 starts and by brief heating. DFT relaxed 6 of the lowest. The bound state is the lowest that stayed whole, of those and of the reactions' own starts, and a lower one may exist.", "search_for_reactions": "The sorts of reaction were chosen by rule, from the molecule's groups and the face's sites. Each was searched with the potential PET-MAD (PET-MAD-S 1.6, learned from r²SCAN without spin), with D3(BJ) added, from many docked starts at a few sites of each kind and from the lowest poses, by climbing from half-made bonds and by driving them. DFT followed the likeliest paths of the likeliest sorts, going by their tops and by how firmly their products are held. A product is its own path's, and a lower one may lie at another site. A saddle has a negative curvature in DFT, and was followed down on both sides. No barrier was searched for between the gas, the bound state and a path's own start. A lower path, or another reaction altogether, may exist.", "warnings": "The optimiser's points go through the program's interface for dynamics, which can warn of a trajectory's energy whenever the search jumps to an unrelated structure. A real change of electronic state at a given structure shows against its single point, and is then listed as a doubt.", "states": "All of these are r²SCAN+rVV10's, unless a key names another method. An atom's number is its place in the cell, and a bonded neighbour is any atom within about 1.3 times the sum of the covalent radii, which at a saddle can be a mere contact. Energies count from the surface before the step, with any arriving gas far away. An imaginary wavenumber is from DFT's curvature along a direction that the optimiser's model gave, so its size is a lower limit. Where a molecule has no bound empty level, its LUMO is a state of its box. A d band's centre is taken from 10 eV below the Fermi level to 5 eV above. The dipole is the whole cell's, and is positive where its positive end is on top. Lists of vibrations hold the other atoms still, and so can give a smaller imaginary one. Positions are those of the molecule and the atoms that hold it, with the vacuum along +z."}, "known_errors": ["This method's transition states missed our check against measurements: r²SCAN+rVV10 put 18 of 19, mostly of small molecules on silicon and metals, lower against the gas than experiments do, and was off by 0.38 eV on average (76% of their mean size, or 3.7 decades in a rate at 250 °C), and rev-vdW-DF2 by 0.30 eV (59%). A second check judged r²SCAN+rVV10's mean errors by pass marks that we fixed beforehand. Its measurements are mostly of small molecules, and its desorptions mostly of weakly bound ones, near 200 K. The 55 free-energy barriers to desorption from metals were 22% off, mostly too high, which passes, but is no better than guessing one value for all (rev-vdW-DF2 was 30% off, mostly too low, and misses). Without Au and Ag r²SCAN+rVV10's error is 32%, which would miss. The 31 on bare oxides and graphite were 18% off, which passes (rev-vdW-DF2 was 29% off, and misses). The 20 prefactors of desorption were 1.5 decades off, mostly too high, which only just passes, but is no better than guessing one value for all. The 16 free-energy barriers to a first reaction on metals were 26% off, mostly too low, which misses (rev-vdW-DF2 was 26% off, mostly too low, and misses). The 14 free-energy barriers to a layer's decomposition on metals were 51% off, mostly too high, which misses, and is no better than guessing one value for all (rev-vdW-DF2 was 50% off, and misses). The worst was four times too high, in a perfect layer that left its fragments no free site, and 3 more layers gave no value. The 10 chances that a precursor reacts at a collision were 4.2 decades off, too high in 8, which misses, and is no better than guessing one value for all (rev-vdW-DF2 was 4.0 decades off, too high in 8, and misses). About half of those references are our estimates from the dose that saturates a face, whereas the calculation is for its best site. The 12 chances that H₂ or CH₄ reacts at a collision with a metal were 1.6 decades off, too high in 12, which passes (rev-vdW-DF2 was 1.0 decades off, too high in 10, and passes). The 43 full layers' densities were 27% off, which misses. On metals the outcome was right for 42 of 43 molecules that react on heating, and 18 of 27 that leave whole, which misses. Another 5 of its slowest cases hadn't ended. No rate was checked for a precursor of Mo, Ru or Hf, on a native oxide, or for any precursor on a layer.", "In r²SCAN+rVV10, 39 bound states moved by 0.02 eV on average (1% of the binding), and by 0.2 eV at most. The tops of 34 fastest reactions moved by 0.11 eV (11% of the barrier): four were lower by 0.1 to 0.5 eV, and three were higher, the worst by 0.8 and 1.2 eV. Once a slower reaction's top fell by 0.5 eV, which made it the fastest. Both searches share their potentials and their rules for sites, so they can miss the same path.", "Four cases with cobalt's spin, three of them on its oxide, were repeated in VASP as r²SCAN+rVV10 single points. Of their 14 energies, 12 agree within 0.03 eV (by 1% of their mean size, on average). The other two are 0.4 and 1.1 eV higher in VASP (32% and 24%), which kept another spin in the first, and probably another electronic state in the second. Two repeats on the metal didn't finish.", "Outside the rates, energies are electronic ones, extrapolated to no smearing, with no zero-point, thermal or entropy terms and no spin–orbit coupling. They hold for this slab and coverage, and the slab's size wasn't varied for this case.", "The face is one ideal slab, without steps, defects or impurities other than any that its description names, and it carries one such molecule in each cell.", "These are calculated steps on ideal slabs, and no forecast of whether or where a film grows, even where the methods agree. A rule that we built on such steps called 22 of 50 published cases of selective deposition rightly (44%), where always saying “no selectivity” gets 25."], "doubts": ["Some of these results are doubtful; see the notes after them."], "binding": {"value": {"quantity": "adsorption energy, which is negative where it binds. With its sign turned it's the barrier to desorption, if none lies in the way of adsorption", "eV": {"r²SCAN+rVV10": -7.26, "optB88-vdW": -5.81, "rev-vdW-DF2": -6.34, "RPBE": -2.49}, "agreement": "The slab's 3 methods with dispersion agree on the sign, and span 1.45 eV, or 20% of r²SCAN+rVV10's value. RPBE, without dispersion, has the same sign as r²SCAN+rVV10."}, "relaxed_poses_above_the_lowest_in_r²SCAN+rVV10_eV": "0.00, 0.12, 0.22 (it reacted), 0.31 (it reacted), 0.32 (it reacted), 0.58. These are the relaxations' own energies, before any search for a lower magnetic state.", "held_by": "15 bonds between its C and the face's Ru, 6 bonds between its Co and the face's Ru and 4 bonds between its O and the face's Ru", "shortest_distances_Å": {"its C to the face's Ru": 2.08, "its Co to the face's Ru": 2.58, "its O to the face's Ru": 2.15}, "its_most_stretched_bond": "C–Co, by 35%", "states": {"the surface alone": {"bonded_neighbours_Å": {"Ru52": "9 Ru at 2.57 to 2.70", "Ru63": "9 Ru at 2.57 to 2.70"}, "bader_charges_e": {"Ru52": -0.06, "Ru63": -0.06}, "work_function_eV": 5.15, "d_band_centres_from_the_fermi_level_eV": {"Ru52": -1.65, "Ru63": -1.65}, "dipole_e_Å": 0.02}, "the free molecule": {"bonded_neighbours_Å": {"C70": "H94 1.08, C69 1.34, Co78 1.94, Co71 1.94", "Co71": "C76 1.75, C72 1.78, C74 1.78, C70 1.94, C69 1.97, Co78 2.45"}, "bader_charges_e": {"C70": -0.32, "Co71": 0.66}, "homo_lumo_gap_eV": {"r²SCAN+rVV10": 2.75}}, "the bound molecule": {"bonded_neighbours_Å": {"Ru52": "C70 2.08, C79 2.19, Co78 2.58, 9 Ru at 2.65 to 2.77", "Ru63": "C70 2.08, C76 2.18, Co71 2.58, 9 Ru at 2.64 to 2.77", "C70": "H94 1.18, C69 1.43, Ru63 2.08, Ru52 2.08, Ru64 2.27", "Co71": "C72 1.75, C76 1.82, C74 1.89, C69 2.01, Ru63 2.58, Ru51 2.63, Ru62 2.69, Co78 2.64"}, "bader_charges_e": {"Ru52": 0.18, "Ru63": 0.18, "C70": -0.42, "Co71": 0.62, "sum over the atoms from the gas": -2.35}, "work_function_eV": 5.09, "dipole_e_Å": 0.02}}, "vibrations": {"method": "r²SCAN+rVV10, harmonic, with imaginary wavenumbers written as negative", "moving_atoms": "C12H10Co2O6", "zero_point_energy_less_the_reactants_eV": -0.15, "wavenumbers_per_cm": [3145, 3114, 3105, 3096, 3082, 3079, 3043, 3010, 3007, 2146, 2083, 2058, 1508, 1496, 1492, 1476, 1472, 1469, 1468, 1459, 1455, 1431, 1416, 1391, 1381, 1367, 1247, 1203, 1191, 1165, 1029, 1024, 960, 946, 921, 886, 774, 678, 649, 582, 578, 560, 556, 536, 518, 516, 515, 506, 496, 475, 453, 452, 442, 422, 401, 395, 393, 387, 381, 377, 359, 352, 342, 321, 311, 300, 295, 287, 285, 272, 260, 242, 213, 210, 206, 188, 170, 166, 157, 150, 142, 131, 127, 120, 112, 71, 68, 59, 55, 49]}, "positions_Å": "Ru50 10.82 3.06 12.30; Ru51 9.46 5.44 12.47; Ru52 8.04 7.80 12.45; Ru53 9.43 10.16 12.30; Ru55 12.20 5.45 12.30; Ru56 10.81 7.82 12.46; Ru58 5.35 3.10 12.29; Ru62 8.07 3.08 12.46; Ru63 6.71 5.49 12.44; Ru64 5.39 7.78 12.32; C65 5.45 6.22 16.52; C66 6.77 7.01 16.43; C67 6.45 8.52 16.40; C68 7.59 6.76 17.69; C69 7.46 6.62 15.12; C70 6.80 6.97 13.89; Co71 8.00 4.77 14.55; C72 8.05 3.99 16.11; O73 8.08 3.34 17.06; C74 9.48 3.79 13.88; O75 10.44 3.22 14.42; C76 6.53 3.90 13.92; O77 5.56 3.31 14.42; Co78 9.33 7.04 14.55; C79 9.34 8.75 13.93; O80 9.37 9.89 14.43; C81 10.08 7.33 16.10; O82 10.72 7.56 17.02; C83 10.90 6.24 13.87; O84 11.88 5.69 14.41; H85 4.88 6.57 17.38; H86 5.64 5.15 16.65; H87 4.83 6.35 15.63; H88 5.72 8.79 15.63; H89 6.03 8.82 17.36; H90 7.36 9.11 16.23; H91 8.11 5.80 17.67; H92 8.33 7.54 17.85; H93 6.93 6.76 18.56; H94 5.78 7.52 14.13"}, "reactions": [{"sort": "scission of one of its C–H bonds", "equation": "CCTBA → C₁₂H₉Co₂O₆* + H*, by C–H scission", "reacting_bonds": {"where_the_path's_search_began": "at a C bonded to one C, two Co and one H, with the molecule's H brought to a Ru atom bonded to nine Ru, and its C to a Ru atom bonded to nine Ru", "bonds_to_break": ["C70–H94"], "pairs_that_the_search_drew_together": ["H94–Ru64", "C70–Ru52"]}, "outcome": "One saddle was found on the path.", "values": [{"quantity": "barrier, from the bound molecule to the highest saddle", "eV": {"r²SCAN+rVV10": 0.23, "optB88-vdW": 0.24, "rev-vdW-DF2": 0.22, "RPBE": 0.25}, "agreement": "The slab's 3 methods with dispersion span 0.02 eV, or 9% of r²SCAN+rVV10's value."}, {"quantity": "energy of the highest saddle, from the reactants apart", "eV": {"r²SCAN+rVV10": -7.03, "optB88-vdW": -5.57, "rev-vdW-DF2": -6.11, "RPBE": -2.25}, "agreement": "The slab's 3 methods with dispersion agree on the sign, and span 1.46 eV, or 21% of r²SCAN+rVV10's value. RPBE, without dispersion, has the same sign as r²SCAN+rVV10."}, {"quantity": "reaction energy with all the products on the surface, from the reactants apart", "eV": {"r²SCAN+rVV10": -7.82, "optB88-vdW": -6.31, "rev-vdW-DF2": -6.85, "RPBE": -2.97}, "agreement": "The slab's 3 methods with dispersion agree on the sign, and span 1.51 eV, or 19% of r²SCAN+rVV10's value. RPBE, without dispersion, has the same sign as r²SCAN+rVV10."}], "notes": ["In the potential, 1 of the 15 paths that were found reached the product with no saddle."], "states": [{"state": "the path's start", "is": "a minimum", "energy_eV": -7.26, "lengths_Å": {"C70–H94": 1.18, "H94–Ru64": 1.87, "C70–Ru52": 2.08}, "bonded_neighbours_Å": {"Ru52": "C70 2.08, C79 2.20, Co78 2.58, 9 Ru at 2.65 to 2.77", "Ru64": "H94 1.87, C70 2.27, 9 Ru at 2.59 to 2.71", "C70": "H94 1.18, C69 1.43, Ru63 2.08, Ru52 2.08, Ru64 2.27", "H94": "C70 1.18, Ru64 1.87"}, "bader_charges_e": {"Ru52": 0.18, "Ru64": 0.08, "C70": -0.42, "H94": -0.01, "sum over the atoms from the gas": -2.35}, "work_function_eV": 5.09, "dipole_e_Å": 0.02, "other_bonds_since_the_reactants": "Ru50–C74, Ru50–O75, Ru51–Co71, Ru51–C74, Ru51–Co78, Ru51–C83, Ru52–Co78, Ru52–C79 and 16 more formed, and C70–Co71 and C70–Co78 parted"}, {"state": "the saddle", "is": "a saddle", "energy_eV": -7.03, "lengths_Å": {"C70–H94": 1.61, "H94–Ru64": 1.64, "C70–Ru52": 2.05}, "imaginary_wavenumber_per_cm": 822, "bonded_neighbours_Å": {"Ru52": "C70 2.05, C79 2.22, Co78 2.57, 9 Ru at 2.65 to 2.75", "Ru64": "H94 1.64, C70 2.12, 9 Ru at 2.65 to 2.72", "C70": "C69 1.41, Ru63 2.05, Ru52 2.05, Ru64 2.12", "H94": "Ru64 1.64"}, "bader_charges_e": {"Ru52": 0.18, "Ru64": 0.11, "C70": -0.46, "H94": -0.05, "sum over the atoms from the gas": -2.38}, "work_function_eV": 5.12, "dipole_e_Å": 0.01, "other_bonds_since_the_reactants": "Ru50–C74, Ru50–O75, Ru51–Co71, Ru51–C74, Ru51–Co78, Ru51–C83, Ru52–Co78, Ru52–C79 and 15 more formed, and C70–Co71 and C70–Co78 parted"}, {"state": "the path's end", "is": "a minimum", "energy_eV": -7.82, "lengths_Å": {"C70–H94": 3.22, "H94–Ru64": 1.85, "C70–Ru52": 2.04}, "bonded_neighbours_Å": {"Ru52": "C70 2.04, C79 2.22, Co78 2.58, 9 Ru at 2.62 to 2.76", "Ru64": "H94 1.85, C70 2.11, 9 Ru at 2.61 to 2.74", "C70": "C69 1.40, Ru63 2.04, Ru52 2.04, Ru64 2.11", "H94": "Ru64 1.85, Ru60 1.90, Ru61 1.91"}, "bader_charges_e": {"Ru52": 0.18, "Ru64": 0.19, "C70": -0.5, "H94": -0.27, "sum over the atoms from the gas": -2.62}, "work_function_eV": 5.17, "dipole_e_Å": -0.02, "other_bonds_since_the_reactants": "Ru50–C74, Ru50–O75, Ru51–Co71, Ru51–C74, Ru51–Co78, Ru51–C83, Ru52–Co78, Ru52–C79 and 18 more formed, and C70–Co71 and C70–Co78 parted"}], "vibrations_at_its_top": {"method": "r²SCAN+rVV10, harmonic, with imaginary wavenumbers written as negative", "moving_atoms": "C12H10Co2O6Ru", "zero_point_energy_less_the_reactants_eV": -0.26, "wavenumbers_per_cm": [3147, 3113, 3103, 3094, 3088, 3082, 3044, 3012, 3009, 2083, 2057, 1949, 1507, 1495, 1488, 1482, 1475, 1472, 1466, 1464, 1459, 1433, 1414, 1385, 1378, 1269, 1212, 1200, 1192, 1031, 1022, 957, 943, 923, 875, 773, 691, 579, 578, 560, 557, 542, 519, 517, 514, 504, 491, 465, 451, 446, 432, 427, 416, 396, 391, 385, 376, 372, 370, 357, 346, 337, 321, 310, 298, 290, 289, 273, 258, 251, 235, 219, 215, 208, 202, 191, 171, 170, 165, 160, 158, 147, 138, 130, 123, 117, 115, 71, 70, 59, 55, 49, -824]}, "positions_Å": {"the saddle": "Ru50 0.03 3.06 12.30; Ru51 -1.33 5.44 12.47; Ru52 -2.74 7.80 12.41; Ru53 -1.36 10.16 12.30; Ru55 1.41 5.45 12.30; Ru56 0.01 7.82 12.46; Ru58 -5.44 3.10 12.29; Ru62 -2.72 3.08 12.47; Ru63 -4.08 5.47 12.41; Ru64 -5.39 7.77 12.40; C65 -5.45 6.29 16.44; C66 -4.14 7.10 16.35; C67 -4.45 8.61 16.28; C68 -3.33 6.87 17.62; C69 -3.42 6.69 15.05; C70 -4.00 6.97 13.79; Co71 -2.82 4.80 14.54; C72 -2.75 4.06 16.12; O73 -2.70 3.44 17.08; C74 -1.33 3.81 13.88; O75 -0.38 3.24 14.43; C76 -4.28 3.90 13.93; O77 -5.25 3.31 14.43; Co78 -1.51 7.05 14.54; C79 -1.45 8.76 13.94; O80 -1.43 9.90 14.43; C81 -0.77 7.28 16.11; O82 -0.13 7.46 17.04; C83 0.09 6.24 13.87; O84 1.06 5.70 14.42; H85 -6.04 6.66 17.28; H86 -5.24 5.23 16.60; H87 -6.06 6.38 15.54; H88 -5.16 8.86 15.48; H89 -4.90 8.92 17.22; H90 -3.54 9.19 16.12; H91 -2.84 5.90 17.65; H92 -2.57 7.65 17.75; H93 -4.00 6.93 18.48; H94 -5.46 7.61 14.04", "the path's end": "Ru50 0.03 3.06 12.30; Ru51 -1.32 5.44 12.46; Ru52 -2.72 7.81 12.39; Ru53 -1.35 10.16 12.29; Ru55 1.42 5.45 12.29; Ru56 0.03 7.82 12.46; Ru58 -5.43 3.10 12.29; Ru60 -8.08 7.79 12.31; Ru61 -6.74 10.10 12.31; Ru62 -2.71 3.08 12.46; Ru63 -4.08 5.46 12.39; Ru64 -5.34 7.75 12.44; C65 -5.48 6.30 16.35; C66 -4.17 7.11 16.31; C67 -4.51 8.61 16.17; C68 -3.41 6.92 17.62; C69 -3.41 6.68 15.05; C70 -3.93 6.94 13.78; Co71 -2.82 4.80 14.54; C72 -2.74 4.09 16.12; O73 -2.69 3.50 17.10; C74 -1.33 3.81 13.88; O75 -0.37 3.23 14.43; C76 -4.27 3.91 13.93; O77 -5.24 3.31 14.42; Co78 -1.51 7.05 14.53; C79 -1.45 8.76 13.95; O80 -1.42 9.90 14.43; C81 -0.79 7.26 16.11; O82 -0.18 7.42 17.07; C83 0.09 6.25 13.87; O84 1.07 5.70 14.42; H85 -6.12 6.68 17.16; H86 -5.29 5.24 16.53; H87 -6.04 6.39 15.41; H88 -5.16 8.79 15.32; H89 -5.01 8.95 17.07; H90 -3.60 9.20 16.04; H91 -2.95 5.94 17.70; H92 -2.65 7.68 17.75; H93 -4.11 7.02 18.45; H94 -6.71 8.53 13.40"}}, {"sort": "scission of its Co–CO bond", "equation": "CCTBA → Co₂(CO)₅(C₆H₁₀)* + CO*", "reacting_bonds": {"where_the_path's_search_began": "with the molecule's Co brought to a Ru atom bonded to nine Ru, and its C to a Ru atom bonded to nine Ru", "bonds_to_break": ["Co71–C74"], "pairs_that_the_search_drew_together": ["Co71–Ru57", "C74–Ru56"]}, "outcome": "One saddle was found on the path. The product has a lower form, which a learned potential found and DFT relaxed, and the way to it wasn't calculated. The reaction energy is that form's.", "doubts": ["Some of these results are doubtful; see the notes after them."], "values": [{"quantity": "barrier, from the bound molecule to the highest saddle", "eV": {"r²SCAN+rVV10": 0.38, "optB88-vdW": 0.33, "rev-vdW-DF2": 0.41, "RPBE": 0.32}, "agreement": "The slab's 3 methods with dispersion span 0.08 eV, or 21% of r²SCAN+rVV10's value."}, {"quantity": "energy of the highest saddle, from the reactants apart", "eV": {"r²SCAN+rVV10": -6.89, "optB88-vdW": -5.48, "rev-vdW-DF2": -5.92, "RPBE": -2.18}, "agreement": "The slab's 3 methods with dispersion agree on the sign, and span 1.41 eV, or 20% of r²SCAN+rVV10's value. RPBE, without dispersion, has the same sign as r²SCAN+rVV10."}, {"quantity": "reaction energy with all the products on the surface, from the reactants apart", "eV": {"r²SCAN+rVV10": -7.62, "optB88-vdW": -6.32, "rev-vdW-DF2": -6.69, "RPBE": -3.07}, "agreement": "The slab's 3 methods with dispersion agree on the sign, and span 1.30 eV, or 17% of r²SCAN+rVV10's value. RPBE, without dispersion, has the same sign as r²SCAN+rVV10."}], "notes": ["In the potential, 5 of the 17 paths that were found reached the product with no saddle."], "states": [{"state": "the saddle", "is": "a saddle", "energy_eV": -6.89, "lengths_Å": {"Co71–C74": 2.38, "Co71–Ru57": 2.55, "C74–Ru56": 1.9}, "imaginary_wavenumber_per_cm": 152, "bonded_neighbours_Å": {"Ru56": "C74 1.90, C76 2.53, 9 Ru at 2.68 to 2.76, Co71 2.70", "Ru57": "C70 2.08, C76 2.11, Co71 2.55, 9 Ru at 2.66 to 2.77", "Co71": "C72 1.74, C76 1.78, C69 1.98, Ru57 2.55, Ru60 2.69, Ru56 2.70, Co78 2.60", "C74": "O75 1.19, Ru56 1.90, Ru55 2.34"}, "bader_charges_e": {"Ru56": 0.17, "Ru57": 0.17, "Co71": 0.59, "C74": 0.69, "sum over the atoms from the gas": -2.07}, "work_function_eV": 5.08, "dipole_e_Å": 0.02, "other_bonds_since_the_reactants": "Ru49–C79, Ru49–O80, Ru53–C76, Ru53–O77, Ru55–C74, Ru56–C76, Ru57–C70, Ru57–C76 and 12 more formed, and C70–Co71 and C70–Co78 parted"}, {"state": "the settled product", "bonded_neighbours_Å": {"Ru56": "C76 2.16, 9 Ru at 2.62 to 2.76, Co71 2.73", "Ru57": "C70 2.10, C76 2.26, Co71 2.57, 9 Ru at 2.66 to 2.73", "Co71": "C72 1.74, C76 1.84, C83 1.84, C69 2.06, Co78 2.50, Ru57 2.57, Ru60 2.61, Ru56 2.73", "C74": "O75 1.15, Ru51 1.87"}, "bader_charges_e": {"Ru56": 0.13, "Ru57": 0.17, "Co71": 0.6, "C74": 0.92}, "work_function_eV": 5.14, "dipole_e_Å": 0.0}], "notes_on_the_results": {"doubts": ["In its product's settled form a further bond (Co–C) is 40% longer than in the gas, and so has all but parted.", "Another proposed path, which might be lower, came to nothing in DFT. It reacted in another way first."]}}, {"sort": "scission of its Co–C₆H₁₀ bond", "equation": "CCTBA → Co₂(CO)₆* + C₆H₁₀*", "reacting_bonds": {"where_the_path's_search_began": "with only the ligand brought to a Ru atom bonded to nine Ru", "bonds_to_break": ["Co71–C69", "Co78–C69", "Co71–C70", "Co78–C70"], "pairs_that_the_search_drew_together": ["C70–Ru52"]}, "outcome": "One saddle was found on the path. The product has a lower form, which a learned potential found and DFT relaxed, and the way to it wasn't calculated. The reaction energy is that form's.", "doubts": ["Some of these results are doubtful; see the notes after them."], "values": [{"quantity": "barrier, from the bound molecule to the highest saddle", "eV": {"r²SCAN+rVV10": 0.49, "optB88-vdW": 0.54, "rev-vdW-DF2": 0.57, "RPBE": 0.87}, "agreement": "The slab's 3 methods with dispersion span 0.08 eV, or 16% of r²SCAN+rVV10's value."}, {"quantity": "energy of the highest saddle, from the reactants apart", "eV": {"r²SCAN+rVV10": -6.77, "optB88-vdW": -5.27, "rev-vdW-DF2": -5.76, "RPBE": -1.62}, "agreement": "The slab's 3 methods with dispersion agree on the sign, and span 1.50 eV, or 22% of r²SCAN+rVV10's value. RPBE, without dispersion, has the same sign as r²SCAN+rVV10."}, {"quantity": "reaction energy with all the products on the surface, from the reactants apart", "eV": {"r²SCAN+rVV10": -7.45, "optB88-vdW": -6.28, "rev-vdW-DF2": -6.57, "RPBE": -2.79}, "agreement": "The slab's 3 methods with dispersion agree on the sign, and span 1.17 eV, or 16% of r²SCAN+rVV10's value. RPBE, without dispersion, has the same sign as r²SCAN+rVV10."}], "notes": ["Where two minima follow each other on the path, the saddle between them wasn't located. They can differ in conformation or in bonding."], "states": [{"state": "the saddle", "is": "a saddle", "energy_eV": -6.77, "lengths_Å": {"Co71–C69": 1.94, "Co78–C69": 2.66, "Co71–C70": 2.88, "Co78–C70": 2.24, "C70–Ru52": 2.07}, "imaginary_wavenumber_per_cm": 154, "bonded_neighbours_Å": {"Ru52": "C70 2.07, C79 2.33, Co78 2.53, 9 Ru at 2.60 to 2.75", "C69": "C70 1.40, C66 1.56, Co71 1.94, Ru63 2.34", "C70": "H94 1.10, C69 1.40, Ru52 2.07, Ru63 2.45, Ru64 2.46, Co78 2.24", "Co71": "C72 1.75, C76 1.83, C74 1.89, C69 1.94, Ru63 2.54, Ru62 2.56, Ru51 2.65, Co78 2.70", "Co78": "C81 1.75, C79 1.83, C83 1.87, C70 2.24, Ru52 2.53, Ru51 2.59, Ru56 2.70, Co71 2.70"}, "bader_charges_e": {"Ru52": 0.17, "C69": -0.29, "C70": -0.44, "Co71": 0.58, "Co78": 0.61, "sum over the atoms from the gas": -2.24}, "work_function_eV": 4.99, "dipole_e_Å": 0.07, "other_bonds_since_the_reactants": "Ru50–C74, Ru50–O75, Ru51–Co71, Ru51–C74, Ru51–Co78, Ru51–C83, Ru52–C79, Ru53–C79 and 15 more formed"}, {"state": "the settled product", "bonded_neighbours_Å": {"Ru52": "C70 2.06, C79 2.28, Co78 2.59, 9 Ru at 2.64 to 2.77", "C69": "C70 1.40, C66 1.53, Ru63 2.12, Ru64 2.19", "C70": "H94 1.09, C69 1.40, Ru52 2.06, Ru64 2.21", "Co71": "C72 1.75, C83 1.86, C74 1.86, Ru51 2.53, Ru50 2.59, Ru62 2.64, Co78 2.73", "Co78": "C81 1.75, C83 1.85, C79 1.86, Ru51 2.51, Ru52 2.59, Ru56 2.77, Co71 2.73"}, "bader_charges_e": {"Ru52": 0.18, "C69": -0.31, "C70": -0.37, "Co71": 0.52, "Co78": 0.56}, "work_function_eV": 5.23, "dipole_e_Å": -0.05}], "notes_on_the_results": {"doubts": ["In its product's settled form a further bond (Co–C) is 38% longer than in the gas, and so has all but parted.", "Co71–C69 and Co78–C70 parted between intermediate 1 and the path's end, where no saddle was located, so the saddles given are those of other parts of the step.", "At the path's start C70–Co71 and C70–Co78 parted already. No saddle was located for that, and one may lie higher.", "In the saddle the molecule comes within 2.7 Å of its periodic image, so the values are those of a crowded layer.", "At the saddle none of the step's own bonds is clearly forming or breaking: each is either well beyond a bond's length or little changed by the unstable mode, in which H94 moves most. So it's either a very loose saddle or that of another motion on the way, such as a group's turning. Values that rest on it are this path's, and a better path may lie lower."]}}], "rates": {"about": "Rates are by transition-state theory, from each named method's energies on r²SCAN+rVV10's structures, with a value for each temperature. The spread is the range of the methods' logarithms. rev-vdW-DF2 and optB88-vdW are close kin, so their agreement shows little. Gases are ideal, with their translation, rigid rotation, symmetry number and spin. Calculated vibrations are r²SCAN+rVV10's harmonic ones, of the whole molecule and of the surface's light atoms that it engages. A small imaginary one counts as real, and any under 50 cm⁻¹ is raised to that. Estimated vibrations come from a rule of ours, which turns a gas's rigid motions into soft vibrations and is fitted to calculated ones, so their prefactors are only typical ones. On 919 calculated states, most of them outside that fit, it misses the free energy's thermal part by 12% on average (about 13-fold in a rate at 280 °C), and by far more with bulky ligands, so it's shifted to match a like calculated state where there is one. Every site is taken to cover 0.2 nm², to match the calculated one, to ignore its neighbours and to trap each molecule that strikes it while it's empty. Desorption follows from that by detailed balance. “At once” marks a constant over kT/h, about 10¹³ s⁻¹, where this theory fails and no spread is given. A reaction's rate is how fast an unreacted site is converted for good, if that were its only reaction. A product can fall back until its by-product leaves, or until a further step uses it up, which is assumed to take a second. Only the time that a site spends unreacted is counted, so a rate can exceed that step's. An H atom that splits off an arriving molecule on a metal is assumed not to return. The rate includes the wait for a molecule, so it can't exceed the collisions, and methods that all reach that limit may still differ on the barrier. Tunnelling, other conformers and a weakly bound molecule's free gliding are left out, so the spread isn't the whole error. These are single steps on an ideal face, and not rates of growth.", "celsius": [150, 250, 350, 450], "gas_pressure_Pa": 10, "log10_collisions_with_a_site_per_second": [4.1, 4.1, 4.0, 4.0], "the_whole_molecule": {"vibrations": "calculated", "entropy_of_adsorption_J_per_mol_K_at_250_C_and_1_bar": -293, "desorption": {"log10_prefactor_per_second_at_250_C": 23.2, "arrhenius_activation_energy_eV_at_250_C": {"r²SCAN+rVV10": 7.37, "rev-vdW-DF2": 6.45, "optB88-vdW": 5.92}, "log10_rate_constant_per_second": {"r²SCAN+rVV10": [-64.7, -47.8, -36.5, -28.3], "rev-vdW-DF2": [-53.6, -38.9, -29.0, -21.8], "optB88-vdW": [-47.4, -33.9, -24.8, -18.2], "spread": [17.3, 13.9, 11.7, 10.1]}}, "log10_share_of_sites_taken_if_it_did_not_react": {"r²SCAN+rVV10": [0.0, 0.0, 0.0, 0.0], "rev-vdW-DF2": [0.0, 0.0, 0.0, 0.0], "optB88-vdW": [0.0, 0.0, 0.0, 0.0], "spread": [0.0, 0.0, 0.0, 0.0]}}, "reactions": [{"equation": "CCTBA → C₁₂H₉Co₂O₆* + H*, by C–H scission", "vibrations": "calculated", "over_its_transition_state_from_the_bound_molecule": {"log10_prefactor_per_second_at_250_C": 13.6, "arrhenius_activation_energy_eV_at_250_C": {"r²SCAN+rVV10": 0.17, "rev-vdW-DF2": 0.16, "optB88-vdW": 0.18}, "log10_rate_constant_per_second": {"r²SCAN+rVV10": [11.6, 12.0, 12.3, 12.5], "rev-vdW-DF2": [11.7, 12.1, 12.3, 12.5], "optB88-vdW": [11.5, 11.9, 12.2, 12.4], "spread": [0.2, 0.2, 0.1, 0.1]}}, "log10_reverse_rate_constant_per_second": {"r²SCAN+rVV10": [3.6, 5.4, 6.7, 7.6], "rev-vdW-DF2": [4.2, 6.0, 7.1, 8.0], "optB88-vdW": [4.3, 6.0, 7.1, 8.0], "spread": [0.7, 0.6, 0.4, 0.4]}, "log10_chance_that_a_colliding_molecule_reacts_before_it_leaves": {"r²SCAN+rVV10": [0.0, 0.0, 0.0, 0.0], "rev-vdW-DF2": [0.0, 0.0, 0.0, 0.0], "optB88-vdW": [0.0, 0.0, 0.0, 0.0], "spread": [0.0, 0.0, 0.0, 0.0]}, "log10_rate_per_site_per_second_if_it_were_the_only_reaction": {"r²SCAN+rVV10": [4.1, 4.1, 4.0, 4.0], "rev-vdW-DF2": [4.1, 4.1, 4.0, 4.0], "optB88-vdW": [4.1, 4.1, 4.0, 4.0], "spread": [0.0, 0.0, 0.0, 0.0]}}, {"equation": "CCTBA → Co₂(CO)₅(C₆H₁₀)* + CO*", "note": "By r²SCAN+rVV10 at 350 °C its product mostly falls back, so its rate rests on the assumed further step, and would be higher if that is quicker, as when its parts move apart on the metal or one of them desorbs.", "vibrations": "calculated and estimated", "over_its_transition_state_from_the_bound_molecule": {"log10_prefactor_per_second_at_250_C": 13.7, "log10_rate_constant_per_second": {"r²SCAN+rVV10": [9.1, 10.0, 10.6, 11.0], "rev-vdW-DF2": [8.6, 9.6, 10.3, 10.8], "optB88-vdW": [9.6, 10.4, 10.9, 11.3], "spread": [1.0, 0.8, 0.6, 0.5]}}, "log10_rate_per_site_per_second_if_it_were_the_only_reaction": {"r²SCAN+rVV10": [4.1, 3.8, 3.4, 3.1], "rev-vdW-DF2": [4.1, 3.8, 3.4, 3.1], "optB88-vdW": [4.1, 4.1, 4.0, 3.8], "spread": [0.0, 0.3, 0.6, 0.7]}}, {"equation": "CCTBA → Co₂(CO)₆* + C₆H₁₀*", "note": "By r²SCAN+rVV10 at 150 °C its product mostly falls back, so its rate rests on the assumed further step, and would be higher if that is quicker, as when its parts move apart on the metal or one of them desorbs.", "vibrations": "calculated and estimated", "over_its_transition_state_from_the_bound_molecule": {"log10_prefactor_per_second_at_250_C": 12.9, "log10_rate_constant_per_second": {"r²SCAN+rVV10": [6.8, 8.0, 8.8, 9.3], "rev-vdW-DF2": [5.9, 7.2, 8.1, 8.8], "optB88-vdW": [6.3, 7.5, 8.4, 9.0], "spread": [0.9, 0.8, 0.7, 0.5]}}, "log10_rate_per_site_per_second_if_it_were_the_only_reaction": {"r²SCAN+rVV10": [3.0, 2.5, 2.2, 2.0], "rev-vdW-DF2": [3.5, 2.9, 2.5, 2.3], "optB88-vdW": [4.1, 4.0, 3.9, 3.7], "spread": [1.1, 1.5, 1.7, 1.7]}}]}, "notes_on_the_results": {"doubts": ["The bound molecule has a bond far longer than in the gas (C–Co, by 35%), so it's only loosely called whole."]}, "run_times": ["placing of the adsorbate's starts, by geometry alone: 4 s on 4 vCPUs (AMD EPYC).", "relaxations with a learned potential, and not DFT, 2 runs (94 atoms): 1 to 32 s each on one shared H100.", "anneals by molecular dynamics, and relaxations with a learned potential, and not DFT, 4 runs (94 atoms): 16 to 65 s each on one shared H100.", "search for poses with the learned potential PET-MAD-S 1.6.0 and D3 (94 atoms): 1,204 s on 16 vCPUs (AMD EPYC).", "r²SCAN+rVV10 relaxation in our DFT code, with the learned potential PET-MAD choosing the steps, 10 runs (64 to 94 atoms): 83 to 4,164 s each on 16 vCPUs (AMD EPYC, Intel Xeon).", "r²SCAN+rVV10 single point in our DFT code, with a search for lower electronic states, 15 runs (64 to 94 atoms): 583 to 3,727 s each on 16 vCPUs (AMD EPYC, Intel Xeon).", "r²SCAN+rVV10 relaxation of a molecule in our DFT code, with the learned potential PET-MAD choosing the steps (30 atoms): 45 s on 16 vCPUs (AMD EPYC).", "r²SCAN+rVV10 single point of a molecule in our DFT code, with a search for lower electronic states (30 atoms): 85 s on 16 vCPUs (AMD EPYC).", "search for the step's paths with the learned potential PET-MAD and D3(BJ), 3 runs (94 atoms): 3,598 to 11,094 s each on 16 vCPUs (AMD EPYC).", "r²SCAN+rVV10 search for saddles and their ends in our DFT code, with the learned potential PET-MAD choosing the steps, 3 runs (94 atoms): 1,420 to 14,597 s each on 32 vCPUs (AMD EPYC, Intel Xeon).", "rev-vdW-DF2 single point in our DFT code, with a search for lower electronic states, 4 runs (64 to 94 atoms): 313 to 1,529 s each on 16 vCPUs (AMD EPYC, Intel Xeon).", "optB88-vdW single point in our DFT code, with a search for lower electronic states, 4 runs (64 to 94 atoms): 574 to 1,435 s each on 16 vCPUs (AMD EPYC, Intel Xeon).", "RPBE single point in our DFT code, with a search for lower electronic states, 4 runs (64 to 94 atoms): 231 to 642 s each on 16 vCPUs (AMD EPYC).", "rev-vdW-DF2 single point of a molecule in our DFT code, with a search for lower electronic states (30 atoms): 55 s on 16 vCPUs (Intel Xeon).", "optB88-vdW single point of a molecule in our DFT code, with a search for lower electronic states (30 atoms): 40 s on 16 vCPUs (Intel Xeon).", "RPBE single point of a molecule in our DFT code, with a search for lower electronic states (30 atoms): 35 s on 16 vCPUs (Intel Xeon).", "rev-vdW-DF2 single points on 3 structures in our DFT code, with a search for lower electronic states, 3 runs (94 atoms): 1,898 to 5,415 s each on 16 vCPUs (Intel Xeon).", "optB88-vdW single points on 3 structures in our DFT code, with a search for lower electronic states, 3 runs (94 atoms): 1,513 to 2,488 s each on 16 vCPUs (AMD EPYC).", "RPBE single points on 3 structures in our DFT code, with a search for lower electronic states, 3 runs (94 atoms): 1,489 to 4,995 s each on 16 vCPUs (AMD EPYC, Intel Xeon).", "r²SCAN+rVV10 force constants by finite differences in our DFT code, 17 runs (30 to 94 atoms): 582 to 5,819 s each on 16 vCPUs (AMD EPYC, Intel Xeon)."]}